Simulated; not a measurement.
{"formula": "AuVS2", "space_group": "R-3m", "property": "magnetic ground state among collinear orders", "method": {"name": "r²SCAN", "program": "dft", "known_error": "On metals of V to Ni other than oxides and halides in our tests, it told rightly whether a magnet has a net moment or is an antiferromagnet in 82 of 96, made strong magnets' net moments 14% too large on average, and gave moments to 13 of 22 that have no magnetic order. Its competing phases and elements may have used any of our builds. Put on one zero, their energies agreed within 0.13 meV per atom in nine of ten, but about one magnetic run in fifty ended in another state."}, "notes": ["The moments are spins alone, and a site's is that within a sphere whose radius is about 0.4 of its atom's shortest bond.", "The values with spin–orbit coupling rest on a further run, with no atom moved and the spins started along c. All the others leave it out.", "Plain r²SCAN's moments in the antiferromagnetic metals that we tested were about right where the measured ones are large, but 1 to 2 μB too high where those are about 2 μB or less. Plain r²SCAN also gives moments, small or large, to many metals that have no magnetic order.", "Without a U, r²SCAN can turn an insulating sulfide or selenide with moments into a metal, as r²SCAN did GaV₄S₈ in our tests, though most such metals had no gap in HSE06 either."], "caution": "Some of these results are doubtful; see the notes after them.", "values": {"magnetic_order": "antiferromagnetic", "kind_of_order_is_decided_in_this_method": false, "net_moment_μB_per_formula_unit": 0.0, "site_moments_μB": {"V": [1.59, -1.59], "S": [0.04, -0.04]}, "with_spin_orbit": {"sizes_of_spin_moments_μB": {"V": 1.59}}, "without_it_on_the_same_k_points": {"sizes_of_spin_moments_μB": {"V": 1.59}}, "list_of_orders": [{"order": "spins opposed in 2/3 of the V–V pairs at 3.45 Å, 2/3 at 5.98 Å and 2/3 at 7.59 Å", "energy_meV_per_magnetic_atom": -144}, {"order": "the ground state's order (spins opposed in 2/3 of the V–V pairs at 3.45 Å, 2/3 at 5.98 Å and 1/3 at 7.59 Å)", "energy_meV_per_magnetic_atom": -143}, {"order": "spins opposed in 2/3 of the V–V pairs at 3.45 Å, 1/3 at 5.98 Å and 1/3 at 7.59 Å", "energy_meV_per_magnetic_atom": -131}, {"order": "parallel spins", "energy_meV_per_magnetic_atom": 0}]}, "structure": {"cell": {"a": 3.454, "c": 21.985}, "sites": [["Au", "3a", 0, 0, 0], ["V", "3b", 0, 0, 0.5], ["S", "6c", 0, 0, 0.1047]], "relaxed_in": "r²SCAN", "starting_structure": "a calculated one from the Alexandria database"}, "ground_state": {"method": "r²SCAN", "program": "dft", "energy_above_hull_meV_per_atom": 19}, "notes_on_the_results": {"notes": ["By their coarse meshes of k-points, the list's energies can be several meV off.", "The crystal lies 19 meV per atom above another structure of this formula, in space group P6_3/mmc.", "The magnetic order is undecided, since the states that were compared may fill their orbitals differently. The values are for the one that ends lowest. Spins are opposed in 2/3 of the V–V pairs at 3.45 Å. The spins form alternating (101) layers, 3.0 Å apart.", "This is the lowest state found from 13 collinear starts. The list's distances and energies, per V, are from rougher runs with fewer k-points, on one structure close to the final one. With the two compared states relaxed and with the full k-points, this state lies 149 meV per V below parallel spins. The order that is lowest in the list ends 1.9 meV per V above this one. The list leaves out further states, from +23 up.", "This order drops a symmetry axis through the V ions, whose partly filled d level can then take a filling of its orbitals that parallel spins may have missed. So its difference from parallel spins may not be a coupling of the spins, and the order is in doubt.", "Parallel spins gain 182 meV per V over the state without moments, to which they first led, when they are relaxed from the opposed order's symmetrised structure and larger moments. That shifts atoms by up to 0.04 Å, and the gain includes any tilts or other moves that come with it. The comparison of the orders is with that state.", "In its magnetic order, a distortion strains the crystal by up to 2.6% and shifts atoms by up to 0.04 Å, which is averaged out in the structure that is given. Before that averaging, V has 6 S (4 at 2.40 and 2 at 2.44 Å)."]}}